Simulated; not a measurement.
{"material": "amorphous SiO₂/largely crystalline HfO₂ with an oxide layer of 50% Gd and 50% Ti", "family": "dipole layers between amorphous silica and largely crystalline hafnia", "design": {"dopant": "Gd", "codopant": "Ti", "share": 50}, "added_cations_1e14_per_cm2": {"Gd": 3.63, "Ti": 3.63}, "method": "Learned potentials made this structure. NEP89 quenched the two films, and PET-MAD relaxed them, and then, with every mass set to 25 u, melted the middle of the stack at 5000 K, held it at 3200 K for 4.5 ps, cooled it to 1400 K in 9 ps and then to 100 K, and relaxed it. r²SCAN in VASP at 420 eV (PAW, Γ point, dipole correction) then relaxed it for up to 12 steps, towards 0.12 eV/Å. Atoms tagged 0 stayed where the potentials put them, and those tagged 2 moved as one body. A threshold shift is the vacuum step of a blank, which is the same stack with a layer of HfO₂, less this stack's. The learned potential is poor for open 4f shells, so it melted Y in place of Gd, and only the DFT relaxation tells the two apart. There Gd is trivalent, with its 4f electrons held in the core, so their levels are left out of the gap. Our DFT code has no PAW file of Eu, Gd or Yb with 4f in the core, so VASP calculated these cells. The undoped ones are our DFT code's.", "check_against_measurements": "This method missed its check: for six elements, differences between mean shifts were 0.32 V off, where 0.25 was allowed and predicting no change gives 0.44. That supports a large change's direction, and not its size. The other quantities are unchecked. Measured with Gd alone, in other stacks: about −0.35 V from a cap of unknown dose, though +0.11 V without the gate's silicon overlayer (Caraveo-Frescas et al., Applied Physics Letters, 2012). Measured with Ti alone, in other stacks: about +0.25 V for 1 nm of its oxide (Maeng et al., Applied Physics Letters 96, 082905, 2010).", "limits": "There is no silicon channel, gate metal or fixed charge, and the layer was put at the interface by hand. The potentials have no explicit long-range electrostatics. PET-MAD's energies favour large dipoles more than r²SCAN's do, so it probably exaggerates differences between layers. The slab's free faces can set its gap. The melt's height is fixed by an assumed volume for each oxide, which the added thickness mostly repeats.", "note": "This is one small glass. Its step scatters from glass to glass by 0.6 to 1.2 V, depending on the layer, so only the mean of many is a prediction. A state's shares are of its weight inside VASP's PAW spheres, and another division would give other shares.", "zero_of_the_shifts": "The blank only adds HfO₂ to HfO₂, which should shift nothing, yet its vacuum step lies 0.26 ± 0.05 V from that of the stack with no layer, for an unknown cause. So the zero of these shifts is unsure by about that much, and those from the blank were mostly more negative than the measured ones.", "threshold_shift_of_all_cells_V": {"mean": -0.309, "standard_error": 0.072, "cells": 126, "mean_from_the_stack_with_no_layer": -0.04}, "r2SCAN": {"vacuum_step_hafnia_less_silica_eV": -2.74, "slab_gap_eV": 3.368, "highest_filled_state_shares": {"O": 0.98, "Si": 0.0, "Hf": 0.0, "Gd": 0.0, "Ti": 0.02}, "lowest_empty_state_shares": {"O": 0.09, "Si": 0.0, "Hf": 0.05, "Gd": 0.01, "Ti": 0.85}, "threshold_shift_V": 0.882, "largest_force_left_eV_per_angstrom": 0.499, "dopants": {"Gd": {"effective_coordination_number": 5.51, "oxygen_bond_angstrom": 2.296, "share_of_its_oxygens_on_Si": 0.22, "share_of_its_oxygens_on_Hf": 0.74}, "Ti": {"effective_coordination_number": 4.2, "oxygen_bond_angstrom": 1.844, "share_of_its_oxygens_on_Si": 0.5, "share_of_its_oxygens_on_Hf": 0.31}}, "Si_O_Si_bridges": 42, "oxygens_on_one_Si": 12, "O_O_bonds": 0}, "structure_from_the_learned_potentials": {"cell_angstrom": [10.5, 10.5, 29.0], "elements": "O O Si O Si O O O O O Si Si O O O O O O O Si O O Si O O O O O Si O O O O Si O Si O Si O O Si O O O Si O O O Si O Si Si Si Si Si O O O O O O O O O Si Si Si Si O Si O Si Hf O O O Hf Hf O O O O O O Hf Hf O O O O O O O O O O O O O O O Hf Hf O O Hf Hf O O Hf Hf O O O Hf O O Hf Hf Hf O Hf O O O O O Hf O O Hf Hf O Hf O O O O Hf Hf O O Hf Hf O Gd O O O O O Ti O O Ti O Ti O Gd Gd Ti Gd O O O O", "tags": "0001001101111000001110110011010100000101011001001011111111001111100000001122122121212221211112212222221121111222212211221121211222112111121211121111111111111111111111", "positions_angstrom": [[3.497, 2.172, 6.202], [4.709, 10.22, 8.529], [0.591, 2.062, 8.564], [7.394, 2.556, 8.854], [2.102, 1.363, 6.212], [1.678, 7.81, 5.105], [0.642, 1.879, 10.176], [2.964, 3.387, 11.466], [9.574, 1.588, 8.221], [8.646, 0.846, 10.527], [6.743, 3.813, 9.593], [10.267, 6.016, 11.981], [0.187, 3.634, 14.646], [1.025, 2.388, 5.547], [9.637, 4.157, 6.295], [4.038, 8.484, 5.757], [7.383, 0.137, 8.172], [5.687, 0.768, 6.362], [4.666, 7.871, 11.014], [4.153, 4.47, 11.227], [10.204, 5.973, 10.317], [10.448, 8.305, 8.838], [4.599, 1.024, 9.487], [7.76, 3.978, 10.863], [1.365, 6.654, 7.485], [8.922, 6.267, 7.916], [8.577, 8.008, 10.305], [2.342, 7.862, 9.756], [2.509, 8.99, 5.863], [10.488, 9.992, 11.409], [2.26, 10.498, 5.337], [3.246, 1.032, 10.353], [4.19, 7.248, 8.133], [8.236, 1.189, 9.04], [9.948, 6.637, 5.57], [6.011, 10.142, 7.504], [7.526, 5.428, 5.876], [3.818, 7.186, 9.782], [5.747, 3.474, 6.277], [5.818, 9.833, 12.201], [4.978, 2.168, 6.817], [10.163, 7.588, 12.337], [1.075, 5.517, 12.848], [4.911, 2.234, 8.46], [9.001, 5.64, 6.424], [4.7, 4.917, 12.687], [5.216, 6.1, 6.237], [1.629, 1.094, 7.761], [1.114, 4.985, 14.397], [0.963, 3.523, 7.924], [5.11, 8.427, 12.508], [9.474, 7.052, 9.282], [5.8, 0.932, 12.084], [2.998, 1.788, 11.807], [9.367, 8.771, 11.566], [3.636, 5.656, 10.252], [8.039, 3.532, 14.368], [1.755, 1.291, 12.666], [6.573, 4.87, 8.33], [2.074, 9.091, 7.415], [5.345, 3.786, 10.397], [5.865, 1.116, 10.484], [9.744, 2.109, 12.41], [4.378, 1.496, 12.649], [10.139, 1.074, 11.188], [6.244, 4.941, 6.723], [4.938, 7.596, 6.765], [1.471, 7.997, 8.41], [6.199, 8.6, 7.037], [1.042, 6.544, 5.886], [1.518, 5.007, 5.602], [0.704, 3.779, 6.322], [9.894, 9.477, 19.742], [3.312, 7.769, 16.463], [6.357, 6.563, 22.08], [9.857, 4.04, 21.89], [6.407, 4.053, 19.729], [8.107, 5.448, 22.372], [8.102, 9.327, 23.826], [8.281, 8.006, 15.201], [6.357, 4.039, 21.888], [8.091, 0.101, 20.271], [2.856, 6.563, 22.082], [6.387, 10.114, 14.841], [4.606, 5.449, 22.372], [1.105, 0.2, 22.358], [8.11, 6.888, 23.892], [5.07, 3.042, 15.112], [9.856, 1.32, 22.072], [1.202, 1.546, 16.401], [6.166, 5.134, 18.1], [7.853, 5.675, 15.974], [0.432, 5.869, 15.608], [4.604, 9.328, 23.83], [4.606, 6.887, 23.895], [1.121, 5.312, 20.222], [6.354, 9.291, 21.877], [4.604, 4.074, 23.841], [9.856, 6.566, 22.07], [4.604, 1.632, 23.887], [9.857, 9.294, 21.875], [6.357, 8.038, 23.463], [4.576, 9.156, 15.511], [6.002, 2.307, 18.815], [2.856, 9.289, 21.876], [6.55, 9.172, 19.742], [9.188, 4.25, 15.953], [4.563, 4.811, 20.242], [9.05, 0.47, 14.878], [1.105, 5.448, 22.371], [9.857, 8.036, 23.457], [1.107, 4.074, 23.843], [1.106, 1.632, 23.889], [5.162, 5.793, 15.54], [2.856, 8.037, 23.463], [2.855, 1.315, 22.071], [6.552, 10.428, 18.158], [4.582, 0.876, 18.284], [9.856, 2.782, 23.47], [6.356, 2.781, 23.469], [8.392, 8.248, 19.293], [2.735, 4.133, 19.582], [8.105, 4.074, 23.845], [2.622, 4.61, 14.758], [2.854, 4.039, 21.887], [8.294, 2.594, 16.855], [8.052, 5.38, 20.177], [4.604, 0.199, 22.356], [1.101, 6.887, 23.892], [6.356, 1.315, 22.074], [9.872, 4.264, 19.741], [4.64, 6.554, 17.625], [8.106, 1.632, 23.891], [2.661, 9.03, 19.754], [9.668, 5.112, 17.914], [9.836, 0.46, 18.351], [2.76, 10.276, 18.229], [1.105, 9.327, 23.829], [1.321, 1.263, 18.253], [8.106, 0.202, 22.357], [4.46, 0.43, 16.384], [0.807, 2.975, 19.215], [7.983, 1.419, 18.486], [2.856, 2.781, 23.466], [5.958, 7.889, 16.412], [0.465, 1.474, 14.386], [3.322, 7.381, 19.029], [0.799, 8.256, 18.947], [1.143, 0.018, 20.274], [2.977, 5.153, 17.872], [9.128, 5.083, 12.643], [6.771, 6.89, 15.029], [8.294, 9.38, 12.573], [8.33, 2.901, 19.742], [4.412, 4.52, 14.475], [4.622, 10.152, 20.062], [8.344, 3.406, 12.508], [5.901, 7.528, 18.949], [1.525, 6.747, 17.415], [6.798, 1.845, 15.091], [8.067, 9.574, 14.346], [7.858, 6.523, 18.111], [6.162, 7.46, 13.364], [3.985, 8.765, 13.648], [3.206, 2.292, 18.826], [6.95, 1.804, 12.821]]}, "structure_after_r2SCAN": {"cell_angstrom": [10.5, 10.5, 29.0], "elements": "O O Si O Si O O O O O Si Si O O O O O O O Si O O Si O O O O O Si O O O O Si O Si O Si O O Si O O O Si O O O Si O Si Si Si Si Si O O O O O O O O O Si Si Si Si O Si O Si Hf O O O Hf Hf O O O O O O Hf Hf O O O O O O O O O O O O O O O Hf Hf O O Hf Hf O O Hf Hf O O O Hf O O Hf Hf Hf O Hf O O O O O Hf O O Hf Hf O Hf O O O O Hf Hf O O Hf Hf O Gd O O O O O Ti O O Ti O Ti O Gd Gd Ti Gd O O O O", "tags": "0001001101111000001110110011010100000101011001001011111111001111100000001122122121212221211112212222221121111222212211221121211222112111121211121111111111111111111111", "positions_angstrom": [[3.497, 2.172, 6.202], [4.709, 10.22, 8.529], [0.591, 2.062, 8.564], [7.406, 2.562, 8.878], [2.102, 1.363, 6.212], [1.678, 7.81, 5.105], [0.671, 1.874, 10.172], [3.078, 3.306, 11.566], [9.574, 1.588, 8.221], [8.655, 0.816, 10.522], [6.76, 3.834, 9.586], [10.45, 5.996, 11.855], [0.131, 3.729, 14.491], [1.025, 2.388, 5.547], [9.637, 4.157, 6.295], [4.038, 8.484, 5.757], [7.383, 0.137, 8.172], [5.687, 0.768, 6.362], [4.743, 7.83, 10.9], [4.168, 4.462, 11.228], [10.306, 5.936, 10.216], [10.448, 8.305, 8.838], [4.614, 1.02, 9.483], [7.82, 4.074, 10.808], [1.365, 6.654, 7.485], [8.922, 6.267, 7.916], [8.637, 7.941, 10.378], [2.339, 7.834, 9.757], [2.509, 8.99, 5.863], [10.543, 9.99, 11.371], [2.26, 10.498, 5.337], [3.298, 0.99, 10.404], [4.19, 7.248, 8.133], [8.236, 1.189, 9.04], [9.948, 6.637, 5.57], [6.011, 10.142, 7.504], [7.526, 5.428, 5.876], [3.808, 7.145, 9.745], [5.747, 3.474, 6.277], [6.052, 9.768, 12.023], [4.978, 2.168, 6.817], [10.407, 7.561, 12.247], [1.266, 5.463, 12.684], [4.911, 2.234, 8.46], [9.001, 5.64, 6.424], [4.692, 4.999, 12.672], [5.216, 6.1, 6.237], [1.629, 1.094, 7.761], [1.133, 5.017, 14.255], [0.963, 3.523, 7.924], [5.265, 8.404, 12.333], [9.497, 7.034, 9.265], [5.94, 0.871, 12.024], [3.118, 1.703, 11.88], [9.496, 8.72, 11.584], [3.6, 5.618, 10.246], [7.97, 3.655, 14.197], [1.891, 1.213, 12.759], [6.573, 4.87, 8.33], [2.074, 9.091, 7.415], [5.386, 3.799, 10.429], [5.901, 1.145, 10.445], [9.809, 2.112, 12.354], [4.516, 1.344, 12.693], [10.156, 1.053, 11.143], [6.244, 4.941, 6.723], [4.938, 7.596, 6.765], [1.471, 7.997, 8.41], [6.199, 8.6, 7.037], [1.042, 6.544, 5.886], [1.518, 5.007, 5.602], [0.704, 3.779, 6.322], [9.827, 9.938, 19.478], [3.166, 8.161, 16.311], [6.299, 7.047, 21.797], [9.799, 4.524, 21.608], [6.375, 4.561, 19.459], [8.049, 5.932, 22.09], [8.045, 9.811, 23.543], [8.164, 8.218, 15.567], [6.299, 4.523, 21.606], [8.034, 0.584, 20.032], [2.798, 7.047, 21.799], [6.347, 10.177, 14.645], [4.548, 5.933, 22.089], [1.047, 0.684, 22.075], [8.052, 7.372, 23.61], [5.147, 3.32, 15.206], [9.798, 1.804, 21.789], [1.272, 1.88, 16.274], [6.123, 5.642, 17.851], [7.667, 5.818, 15.594], [0.392, 6.026, 15.321], [4.546, 9.812, 23.547], [4.549, 7.371, 23.613], [1.045, 5.806, 19.955], [6.296, 9.775, 21.594], [4.547, 4.558, 23.559], [9.799, 7.05, 21.788], [4.546, 2.116, 23.604], [9.799, 9.778, 21.592], [6.299, 8.522, 23.18], [4.489, 9.427, 15.329], [5.96, 2.8, 18.567], [2.798, 9.773, 21.593], [6.487, 9.663, 19.485], [9.126, 4.537, 15.658], [4.508, 5.302, 19.955], [8.973, 0.609, 14.96], [1.047, 5.932, 22.088], [9.799, 8.52, 23.175], [1.049, 4.558, 23.56], [1.048, 2.116, 23.606], [4.943, 6.139, 15.387], [2.798, 8.521, 23.18], [2.798, 1.799, 21.788], [6.517, 10.924, 17.902], [4.543, 1.364, 18.017], [9.798, 3.266, 23.188], [6.298, 3.265, 23.186], [8.311, 8.764, 19.017], [2.656, 4.576, 19.367], [8.047, 4.558, 23.562], [2.582, 4.598, 14.765], [2.797, 4.523, 21.604], [8.334, 2.963, 16.663], [8.004, 5.876, 19.928], [4.547, 0.683, 22.074], [1.044, 7.371, 23.61], [6.298, 1.799, 21.792], [9.788, 4.791, 19.456], [4.516, 6.978, 17.54], [8.048, 2.116, 23.608], [2.595, 9.503, 19.484], [9.574, 5.584, 17.612], [9.795, 0.953, 18.165], [2.743, 10.754, 17.998], [1.047, 9.811, 23.546], [1.285, 1.732, 18.13], [8.048, 0.686, 22.074], [4.501, 0.745, 16.151], [0.745, 3.492, 18.966], [7.935, 1.891, 18.323], [2.798, 3.265, 23.184], [5.777, 8.171, 16.285], [0.447, 1.537, 14.342], [3.216, 7.8, 18.89], [0.743, 8.745, 18.694], [1.091, 0.488, 20.018], [2.895, 5.567, 17.67], [9.3, 5.113, 12.568], [6.547, 7.042, 14.88], [8.527, 9.259, 12.732], [8.275, 3.417, 19.508], [4.361, 4.672, 14.454], [4.583, 10.666, 19.801], [8.436, 3.459, 12.416], [5.802, 8.021, 18.784], [1.371, 7.088, 17.187], [6.753, 1.928, 14.995], [8.088, 9.642, 14.44], [7.796, 7.114, 17.679], [6.357, 7.409, 13.103], [4.162, 8.741, 13.493], [3.158, 2.744, 18.652], [7.062, 1.787, 12.738]]}, "run_times": ["melt and quench of 2 cells with the learned potential PET-MAD, 64 runs (166 atoms): 3,699 to 5,642 s each on 4 vCPUs (AMD EPYC).", "r²SCAN relaxation in VASP, 128 runs (166 atoms): 1,316 to 18,866 s each on 16 vCPUs (AMD EPYC, Intel Xeon).", "HSE06 single point in VASP, 4 runs (166 atoms): 1,279 to 2,992 s each on 16 vCPUs (AMD EPYC, Intel Xeon)."]}